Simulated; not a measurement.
{"formula": "K2AsOF5", "space_group": "I4mm", "property": "Bader charges", "method": {"name": "r²SCAN, with Bader's analysis of the density", "program": "our DFT code", "known_error": "In our tests on over 100 crystals, our DFT code's and VASP's mean charges of an element differed by 0.01 e in the median, and by about 0.3 e at most, in perchlorates, where our DFT code's match a calculation with all the electrons."}, "notes": ["A Bader charge is not an oxidation state: in a salt it's usually smaller, and in an alloy it also counts how the atoms share the space.", "Our own script averages the atoms' charges, and gives any maximum of the density on a bond between two like atoms of a non-metal or metalloid to those atoms.", "The remaining notes are on the crystal's structure and ground state.", "The gap of a halide in r²SCAN is typically 25 to 35% too narrow, by our tests."], "values": {"mean_charges_e": {"K": 0.91, "As": 3.07, "O": -1.23, "F": -0.73}, "mean_basin_volumes_Å3": {"K": 19.1, "As": 5.5, "O": 17.2, "F": 15.0}}, "structure": {"cell": {"a": 5.636, "c": 8.705}, "sites": [["K", "4b", 0, 0.5, 0], ["As", "2a", 0, 0, 0.2401], ["O", "2a", 0, 0, 0.0497], ["F", "2a", 0, 0, 0.4502], ["F", "8c", 0.224, 0.224, 0.2645]], "relaxed_in": "r²SCAN", "starting_structure": "a calculated one from the Alexandria database"}, "ground_state": {"method": "r²SCAN", "program": "our DFT code", "energy_above_hull_meV_per_atom": 4, "magnetic_order": "none"}, "run_times": {"this_property": ["Our DFT code, r²SCAN single point with Bader charges (9 atoms, 7×7×7 k-mesh): 26 s on 4 vCPUs (Intel Xeon)."]}}